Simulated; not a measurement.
{"series": "Pairs of As on a site of Te with a defect on a site of Cd in zinc-blende CdTe, at the charge -2", "what_changes": "the partner", "about": "These values are gathered from the members' own records, and the series may have further members that aren't given here. A pair of members is compared in the methods that have both. The methods disagree on it if two put it in opposite orders, each by more than any stated margin, and it's otherwise too close to tell if one is within that margin. Signs are counted likewise. A percentage is null where the mean size is within the margin. Agreement between methods doesn't show that they're right.", "quantities": [{"quantity": "the relaxation volume with the Fermi level tied to the valence band's edge, in Å³", "methods_and_checks": ["Plane-wave PAW DFT, from supercells' stresses, with each method on its own lattice. Against measurements, and as a share of their mean size, HSE06 missed the volumes of 12 dopants in Si, Ge, GaAs and diamond by 20% on average, the pressure shifts of 16 levels in Si, Ge, GaAs and InP by 19%, and the traceless dipoles of 6 defects in Si and diamond by 26%, with every clear sign right. Most of those levels' shifts are largely the band's own. No other host was checked, and so no oxide or nitride."], "members": [{"member": "Ag on a site of Cd", "note": "In the search this pair lay above its separated parts at every Fermi level, so it isn't bound, and would last only while they can't move.", "HSE06": -18.8, "DD-r²SCAN": -19.6, "r²SCAN": -20.7}, {"member": "a vacancy of Cd", "HSE06": -29.9, "DD-r²SCAN": -32.1, "r²SCAN": -34.2}], "agreement": {"margin": 0.7, "all methods": {"on_each_member's_sign": {"agree": 2, "disagree": 0}, "on_each_pair's_order": {"agree": 1, "disagree": 0}}, "DD-r²SCAN against HSE06": {"on_each_member's_sign": {"agree": 2, "disagree": 0}, "on_each_pair's_order": {"agree": 1, "disagree": 0}, "mean_difference": -1.5, "mean_absolute_difference_as_percent_of_the_mean_size": 6.2, "mean_absolute_difference_in_changes_between_members_as_percent_of_their_mean_size": 12.6}, "r²SCAN against HSE06": {"on_each_member's_sign": {"agree": 2, "disagree": 0}, "on_each_pair's_order": {"agree": 1, "disagree": 0}, "mean_difference": -3.1, "mean_absolute_difference_as_percent_of_the_mean_size": 12.7, "mean_absolute_difference_in_changes_between_members_as_percent_of_their_mean_size": 21.6}}}]}